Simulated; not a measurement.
{"formula": "Mn3Ta2O8", "space_group": "I4_1/a", "property": "magnetic order and moments", "units": {"net spin moment": "μB per formula unit", "spin moment of Mn": "μB"}, "notes": ["An atom's calculated moment is the spin within a sphere whose radius is about 0.4 of its shortest bond. That isn't what is measured: in an ionic crystal it leaves out part of the ion's spin, a tenth in one test. So no difference from a measured moment is worked out.", "The measured volume is a single paper's, mostly at room temperature, and other papers' can differ from it by 1 or 2%.", "A ground state's magnetic order is among collinear orders.", "A ground state's net spin moment is of the spins alone.", "A ground state's spin moment of Mn is of the spin within an atomic sphere.", "A hybrid's magnetic order is among a few collinear orders from r²SCAN's search.", "The starting structure is a measured one from the Crystallography Open Database, with 52 atoms in the primitive cell.", "The ground states with a U are in r²SCAN+U (U = 1.7 eV on Mn) and PBE+U (U = 3.9 eV on Mn).", "Each ground state has the lowest of a few collinear magnetic orders, which needn't be the real crystal's.", "A method without structure_from relaxed the crystal itself. Its time sums all of its runs on this crystal, with any search of magnetic orders. A method with structure_from starts from that ground state, whose runs its time leaves out, and so does one with relaxed_again_from, which then relaxes the crystal by its own method. Runs on elements and free atoms, which many crystals share, are mostly left out too. Machines differ, so like runs' times can differ severalfold. K-points are counted before symmetry."], "caution": "Some of these results are doubtful; see the notes after them.", "calculated": {"the local density approximation": [{"method": "LDA", "program": "our DFT code", "qualified_as": {"net spin moment": "in its own antiferromagnetic order"}, "values": {"magnetic order": "antiferromagnetic", "net spin moment": 0.0, "spin moment of Mn": 3.91}, "volume_above_measured_percent": -4.8, "vCPU_hours": 6.8, "longest_run": "Our DFT code, LDA single point with band energies (52 atoms, 4×4×4 k-mesh, bands at 15 k-points, spin-polarised): 88 s on 16 vCPUs (AMD EPYC)"}], "GGAs": [{"method": "AM05", "program": "VASP 6.6.1", "qualified_as": {"net spin moment": "in its own antiferromagnetic order"}, "values": {"magnetic order": "antiferromagnetic", "net spin moment": 0.0, "spin moment of Mn": 4.03}, "volume_above_measured_percent": -0.4}, {"method": "BLYP", "program": "our DFT code", "qualified_as": {"net spin moment": "in its own antiferromagnetic order"}, "values": {"magnetic order": "antiferromagnetic", "net spin moment": 0.0, "spin moment of Mn": 4.09}, "volume_above_measured_percent": 8.5, "vCPU_hours": 7.8, "longest_run": "Our DFT code, BLYP single point with band energies (52 atoms, 4×4×4 k-mesh, bands at 27 k-points, spin-polarised): 96 s on 16 vCPUs (AMD EPYC)"}, {"method": "PBE", "program": "VASP 6.6.1", "qualified_as": {"net spin moment": "in its own antiferromagnetic order"}, "values": {"magnetic order": "antiferromagnetic", "net spin moment": 0.0, "spin moment of Mn": 4.09}, "volume_above_measured_percent": 3.1}, {"method": "PBE", "program": "our DFT code", "qualified_as": {"magnetic order": "undecided"}, "values": {"magnetic order": "ferrimagnetic", "net spin moment": 2.5, "spin moment of Mn": 4.11}, "volume_above_measured_percent": 4.0, "vCPU_hours": 7.1, "longest_run": "Our DFT code, PBE single point (52 atoms, 16 k-points, spin-polarised, light settings): 2.1 min on 4 vCPUs (Intel Xeon)", "notes_on_the_results": {"notes": ["Its relaxed structure has space group I-4."]}}, {"method": "PBEsol", "program": "our DFT code", "qualified_as": {"net spin moment": "in its own antiferromagnetic order"}, "values": {"magnetic order": "antiferromagnetic", "net spin moment": 0.0, "spin moment of Mn": 4.01}, "volume_above_measured_percent": -1.2, "vCPU_hours": 7.5, "longest_run": "Our DFT code, PBEsol single point with band energies (52 atoms, 4×4×4 k-mesh, bands at 27 k-points, spin-polarised): 3.4 min on 16 vCPUs (Intel Xeon)"}, {"method": "PBEsol", "program": "VASP 6.6.1", "qualified_as": {"net spin moment": "in its own antiferromagnetic order"}, "values": {"magnetic order": "antiferromagnetic", "net spin moment": 0.0, "spin moment of Mn": 4.01}, "volume_above_measured_percent": -1.0}, {"method": "revPBE", "program": "our DFT code", "qualified_as": {"net spin moment": "in its own antiferromagnetic order"}, "values": {"magnetic order": "antiferromagnetic", "net spin moment": 0.0, "spin moment of Mn": 4.13}, "volume_above_measured_percent": 7.6, "vCPU_hours": 4.0, "longest_run": "Our DFT code, revPBE single point with band energies (52 atoms, 4×4×4 k-mesh, bands at 27 k-points, spin-polarised): 81 s on 16 vCPUs (Intel Xeon)"}, {"method": "RPBE", "program": "our DFT code", "qualified_as": {"net spin moment": "in its own antiferromagnetic order"}, "values": {"magnetic order": "antiferromagnetic", "net spin moment": 0.0, "spin moment of Mn": 4.14}, "volume_above_measured_percent": 8.6, "vCPU_hours": 4.6, "longest_run": "Our DFT code, RPBE single point with band energies (52 atoms, 4×4×4 k-mesh, bands at 27 k-points, spin-polarised): 1.9 min on 16 vCPUs (Intel Xeon)"}], "GGAs with dispersion forces": [{"method": "BEEF-vdW", "program": "VASP 6.6.1", "qualified_as": {"net spin moment": "in its own antiferromagnetic order"}, "values": {"magnetic order": "antiferromagnetic", "net spin moment": 0.0, "spin moment of Mn": 4.18}, "volume_above_measured_percent": 5.7}, {"method": "optB86b-vdW", "program": "VASP 6.6.1", "qualified_as": {"net spin moment": "in its own antiferromagnetic order"}, "values": {"magnetic order": "antiferromagnetic", "net spin moment": 0.0, "spin moment of Mn": 4.07}, "volume_above_measured_percent": 0.6}, {"method": "optB88-vdW", "program": "VASP 6.6.1", "qualified_as": {"net spin moment": "in its own antiferromagnetic order"}, "values": {"magnetic order": "antiferromagnetic", "net spin moment": 0.0, "spin moment of Mn": 4.08}, "volume_above_measured_percent": 1.6}, {"method": "PBE+D3", "program": "our DFT code", "qualified_as": {"net spin moment": "in its own antiferromagnetic order"}, "caution": "Some of these results are doubtful; see the notes after them.", "values": {"magnetic order": "antiferromagnetic", "net spin moment": 0.0, "spin moment of Mn": 4.06}, "volume_above_measured_percent": 0.5, "vCPU_hours": 6.5, "longest_run": "Our DFT code, PBE+D3 single point (52 atoms, 16 k-points, spin-polarised, light settings): 78 s on 16 vCPUs (Intel Xeon)"}, {"method": "rev-vdW-DF2", "program": "VASP 6.6.1", "qualified_as": {"net spin moment": "in its own antiferromagnetic order"}, "values": {"magnetic order": "antiferromagnetic", "net spin moment": 0.0, "spin moment of Mn": 4.06}, "volume_above_measured_percent": 0.8}, {"method": "revPBE+D3", "program": "our DFT code", "qualified_as": {"net spin moment": "in its own antiferromagnetic order"}, "caution": "Some of these results are doubtful; see the notes after them.", "values": {"magnetic order": "antiferromagnetic", "net spin moment": 0.0, "spin moment of Mn": 4.08}, "volume_above_measured_percent": 0.4, "vCPU_hours": 6.6, "longest_run": "Our DFT code, revPBE+D3 single point with band energies (52 atoms, 4×4×4 k-mesh, bands at 37 k-points, spin-polarised): 68 s on 16 vCPUs (AMD EPYC)"}, {"method": "rVV10", "program": "VASP 6.6.1", "qualified_as": {"net spin moment": "in its own antiferromagnetic order"}, "values": {"magnetic order": "antiferromagnetic", "net spin moment": 0.0, "spin moment of Mn": 4.06}, "volume_above_measured_percent": 3.5}, {"method": "vdW-DF-cx", "program": "VASP 6.6.1", "qualified_as": {"net spin moment": "in its own antiferromagnetic order"}, "values": {"magnetic order": "antiferromagnetic", "net spin moment": 0.0, "spin moment of Mn": 4.06}, "volume_above_measured_percent": -0.2}, {"method": "vdW-DF2", "program": "VASP 6.6.1", "qualified_as": {"net spin moment": "in its own antiferromagnetic order"}, "values": {"magnetic order": "antiferromagnetic", "net spin moment": 0.0, "spin moment of Mn": 4.12}, "volume_above_measured_percent": 9.5}, {"method": "vdW-DF3-opt2", "program": "VASP 6.6.1", "qualified_as": {"net spin moment": "in its own antiferromagnetic order"}, "values": {"magnetic order": "antiferromagnetic", "net spin moment": 0.0, "spin moment of Mn": 4.05}, "volume_above_measured_percent": 0.4}], "meta-GGAs": [{"method": "MS2", "program": "VASP 6.6.1", "qualified_as": {"net spin moment": "in its own antiferromagnetic order"}, "values": {"magnetic order": "antiferromagnetic", "net spin moment": 0.0, "spin moment of Mn": 4.15}, "volume_above_measured_percent": 0.1}, {"method": "revTPSS", "program": "VASP 6.6.1", "qualified_as": {"net spin moment": "in its own antiferromagnetic order"}, "values": {"magnetic order": "antiferromagnetic", "net spin moment": 0.0, "spin moment of Mn": 4.11}, "volume_above_measured_percent": 0.5}, {"method": "r²SCAN", "program": "our DFT code", "qualified_as": {"net spin moment": "in its own antiferromagnetic order"}, "values": {"magnetic order": "antiferromagnetic", "net spin moment": 0.0, "spin moment of Mn": 4.21}, "volume_above_measured_percent": 0.6, "vCPU_hours": 9.4, "longest_run": "Our DFT code, r²SCAN single point with band energies (52 atoms, 4×4×4 k-mesh, bands at 27 k-points, spin-polarised): 3.3 min on 16 vCPUs (AMD EPYC)"}, {"method": "r²SCAN", "program": "VASP 6.6.1", "qualified_as": {"net spin moment": "in its own antiferromagnetic order"}, "values": {"magnetic order": "antiferromagnetic", "net spin moment": 0.0, "spin moment of Mn": 4.22}, "volume_above_measured_percent": 0.7}, {"method": "r²SCAN+D3", "program": "our DFT code", "qualified_as": {"net spin moment": "in its own antiferromagnetic order"}, "caution": "Some of these results are doubtful; see the notes after them.", "values": {"magnetic order": "antiferromagnetic", "net spin moment": 0.0, "spin moment of Mn": 4.2}, "volume_above_measured_percent": -0.5, "vCPU_hours": 7.7, "longest_run": "Our DFT code, r²SCAN+D3 relaxation (52 atoms, 3×3×3 k-mesh, spin-polarised, 5 steps): 1.9 min on 16 vCPUs (AMD EPYC)"}, {"method": "r²SCAN+D4", "program": "our DFT code", "qualified_as": {"net spin moment": "in its own antiferromagnetic order"}, "values": {"magnetic order": "antiferromagnetic", "net spin moment": 0.0, "spin moment of Mn": 4.21}, "volume_above_measured_percent": -0.1, "vCPU_hours": 8.9, "longest_run": "Our DFT code, r²SCAN+D4 single point with band energies (52 atoms, 4×4×4 k-mesh, bands at 27 k-points, spin-polarised): 1.9 min on 16 vCPUs (Intel Xeon)"}, {"method": "r²SCAN+rVV10", "program": "our DFT code", "qualified_as": {"net spin moment": "in its own antiferromagnetic order"}, "values": {"magnetic order": "antiferromagnetic", "net spin moment": 0.0, "spin moment of Mn": 4.2}, "volume_above_measured_percent": -0.5, "vCPU_hours": 8.5, "longest_run": "Our DFT code, r²SCAN+rVV10 relaxation (52 atoms, 3×3×3 k-mesh, spin-polarised, 7 steps): 2.3 min on 16 vCPUs (Intel Xeon)"}], "functionals with a Hubbard U": [{"method": "PBE+U", "program": "our DFT code", "qualified_as": {"net spin moment": "in its own antiferromagnetic order"}, "values": {"magnetic order": "antiferromagnetic", "net spin moment": 0.0, "spin moment of Mn": 4.3}, "volume_above_measured_percent": 5.9, "vCPU_hours": 6.6, "longest_run": "Our DFT code, PBE+U single point with band energies (52 atoms, 4×4×4 k-mesh, bands at 27 k-points, spin-polarised): 1.9 min on 16 vCPUs (AMD EPYC)"}, {"method": "r²SCAN+U", "program": "our DFT code", "qualified_as": {"net spin moment": "in its own antiferromagnetic order"}, "values": {"magnetic order": "antiferromagnetic", "net spin moment": 0.0, "spin moment of Mn": 4.3}, "volume_above_measured_percent": 1.7, "vCPU_hours": 6.7, "longest_run": "Our DFT code, r²SCAN+U single point (52 atoms, 4×4×4 k-mesh, spin-polarised): 3.1 min on 4 vCPUs (Intel Xeon 6975P-C)"}, {"method": "PBEsol with its own U and V", "program": "our DFT code", "structure_from": "r²SCAN+U", "calculation": "linear response for U and V", "magnetic_order_of_its_ground_state": "antiferromagnetic", "values": {"spin moment of Mn": 4.3}, "vCPU_hours": 55, "longest_run": "Our DFT code, PBEsol+U+V self-consistent Hubbard parameters by DFPT with ground states and bands (52 atoms, 2×2×2 k-mesh, 1×1×1 q-mesh, spin-polarised): 55 min on 60 vCPUs (Intel Xeon)"}, {"method": "r²SCAN with its own U and V", "program": "our DFT code", "structure_from": "r²SCAN+U", "calculation": "linear response for U and V in r²SCAN", "magnetic_order_of_its_ground_state": "antiferromagnetic", "values": {"spin moment of Mn": 4.35}, "vCPU_hours": 35, "longest_run": "Our DFT code, r²SCAN+U+V self-consistent Hubbard parameters by finite-difference linear response with ground states and bands (52 atoms, 2×2×2 k-mesh, spin-polarised): 35 min on 60 vCPUs (Intel Xeon)"}], "hybrid functionals": [{"method": "B3LYP", "program": "our DFT code", "qualified_as": {"net spin moment": "in its own antiferromagnetic order"}, "values": {"magnetic order": "antiferromagnetic", "net spin moment": 0.0, "spin moment of Mn": 4.26}, "volume_above_measured_percent": 4.4, "vCPU_hours": 24, "longest_run": "Our DFT code, B3LYP single point (52 atoms, 2×2×2 k-mesh, spin-polarised): 8.8 min on 32 vCPUs (Intel Xeon)"}, {"method": "HSE06", "program": "our DFT code", "qualified_as": {"net spin moment": "in its own antiferromagnetic order"}, "values": {"magnetic order": "antiferromagnetic", "net spin moment": 0.0, "spin moment of Mn": 4.28}, "volume_above_measured_percent": 1.5, "vCPU_hours": 22, "longest_run": "Our DFT code, HSE06 single point (52 atoms, 2×2×2 k-mesh, spin-polarised): 9.6 min on 32 vCPUs (Intel Xeon)"}, {"method": "HSE06+D3", "program": "our DFT code", "qualified_as": {"net spin moment": "in its own antiferromagnetic order"}, "caution": "Some of these results are doubtful; see the notes after them.", "values": {"magnetic order": "antiferromagnetic", "net spin moment": 0.0, "spin moment of Mn": 4.26}, "volume_above_measured_percent": -1.3, "vCPU_hours": 23, "longest_run": "Our DFT code, HSE06+D3 single point (52 atoms, 2×2×2 k-mesh, spin-polarised): 8.3 min on 32 vCPUs (Intel Xeon)"}, {"method": "HSEsol", "program": "our DFT code", "qualified_as": {"net spin moment": "in its own antiferromagnetic order"}, "values": {"magnetic order": "antiferromagnetic", "net spin moment": 0.0, "spin moment of Mn": 4.24}, "volume_above_measured_percent": -1.2, "vCPU_hours": 54, "longest_run": "Our DFT code, HSEsol relaxation (52 atoms, 2×2×2 k-mesh, spin-polarised, 7 steps): 47 min on 32 vCPUs (Intel Xeon)"}, {"method": "PBE0", "program": "our DFT code", "qualified_as": {"net spin moment": "in its own antiferromagnetic order"}, "values": {"magnetic order": "antiferromagnetic", "net spin moment": 0.0, "spin moment of Mn": 4.28}, "volume_above_measured_percent": 1.5, "vCPU_hours": 26, "longest_run": "Our DFT code, PBE0 single point (52 atoms, 2×2×2 k-mesh, spin-polarised): 9.8 min on 32 vCPUs (Intel Xeon)"}, {"method": "r²SCAN0", "program": "our DFT code", "qualified_as": {"net spin moment": "in its own antiferromagnetic order"}, "values": {"magnetic order": "antiferromagnetic", "net spin moment": 0.0, "spin moment of Mn": 4.33}, "volume_above_measured_percent": 0.0, "vCPU_hours": 21, "longest_run": "Our DFT code, r²SCAN0 single point (52 atoms, 2×2×2 k-mesh, spin-polarised): 10 min on 32 vCPUs (Intel Xeon)"}, {"method": "r²SCANh", "program": "our DFT code", "qualified_as": {"net spin moment": "in its own antiferromagnetic order"}, "values": {"magnetic order": "antiferromagnetic", "net spin moment": 0.0, "spin moment of Mn": 4.27}, "volume_above_measured_percent": 0.4, "vCPU_hours": 22, "longest_run": "Our DFT code, r²SCANh single point (52 atoms, 2×2×2 k-mesh, spin-polarised): 7.2 min on 32 vCPUs (Intel Xeon)"}]}, "without_a_value": [{"methods": ["LAK in VASP", "SCAN in VASP"], "why": "It gave no result. The electrons did not reach self-consistency."}, {"methods": ["r²SCAN in ABINIT"], "why": "It gave no result. It was stopped before it finished."}, {"methods": ["r²SCAN-L in VASP"], "why": "Our set-up doesn't run it."}, {"methods": ["OFR2 in VASP"], "why": "Our set-up doesn't run it."}], "notes_on_the_results": {"notes_on_several_methods": [{"methods": ["PBE+D3", "revPBE+D3", "r²SCAN+D3", "HSE06+D3"], "note": "D3's coefficients change steeply with this crystal's size, which may have given it a false cell, energy, modulus or magnetic order."}]}}